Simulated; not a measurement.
{"series": "Capture at the levels of C_Si–C_i in 4H-SiC", "what_changes": "the charge", "about": "These values are gathered from the members' own records, and the series may have further members that aren't given here. A pair of members is compared in the methods that have both. The methods disagree on it if two put it in opposite orders, each by more than any stated margin, and it's otherwise too close to tell if one is within that margin. Signs are counted likewise. A percentage is null where the mean size is within the margin. Agreement between methods doesn't show that they're right.", "quantities": [{"quantity": "the level above the valence band, in eV", "methods_and_checks": ["DFT, in supercells of 120 to 224 sites, with the screened hybrid HSE06, r²SCAN with 1/ε∞ of exact exchange (DD-r²SCAN), the middle-range hybrid HISS and plain r²SCAN. Each has its own band edges and its own curves, along the line between the two charges' minima. A small v is a vacancy. HSE06's levels passed their lab check, missing 55 measured ones, mostly in Si, Ge and GaN, by 0.13 eV on average (10% of the gap), while HISS's and r²SCAN's failed it. HSE06's differences within a host missed by 0.14 eV, nearly their own mean size, its only three in oxides were about 0.4 eV too shallow, and no gate oxide or silicon nitride was checked."], "members": [{"member": "(+2/+1)", "note": "It lies on the quasi-cubic site of Si. Its own record has further notes.", "HSE06": 1.13, "DD-r²SCAN": 1.18, "HISS": 1.3, "r²SCAN": 0.74}, {"member": "(+1/0)", "note": "It lies on the quasi-cubic site of Si. Its own record has further notes.", "HSE06": 1.65, "DD-r²SCAN": 1.7, "HISS": 1.85, "r²SCAN": 1.25}, {"member": "(0/-1)", "note": "It lies on the quasi-cubic site of Si. Its own record has further notes.", "HSE06": 2.69, "DD-r²SCAN": 2.93, "HISS": 3.16, "r²SCAN": 2.33}], "agreement": {"margin": 0.03, "all methods": {"on_each_member's_sign": {"agree": 3, "disagree": 0}, "on_each_pair's_order": {"agree": 3, "disagree": 0}}, "DD-r²SCAN against HSE06": {"on_each_member's_sign": {"agree": 3, "disagree": 0}, "on_each_pair's_order": {"agree": 3, "disagree": 0}, "mean_difference": 0.113, "mean_absolute_difference_as_percent_of_the_mean_size": 6.2, "mean_absolute_difference_in_changes_between_members_as_percent_of_their_mean_size": 12.2}, "HISS against HSE06": {"on_each_member's_sign": {"agree": 3, "disagree": 0}, "on_each_pair's_order": {"agree": 3, "disagree": 0}, "mean_difference": 0.28, "mean_absolute_difference_as_percent_of_the_mean_size": 15.4, "mean_absolute_difference_in_changes_between_members_as_percent_of_their_mean_size": 19.2}, "r²SCAN against HSE06": {"on_each_member's_sign": {"agree": 3, "disagree": 0}, "on_each_pair's_order": {"agree": 3, "disagree": 0}, "mean_difference": -0.383, "mean_absolute_difference_as_percent_of_the_mean_size": 21.0, "mean_absolute_difference_in_changes_between_members_as_percent_of_their_mean_size": 2.6}}}, {"quantity": "the mean of the two charges' relaxation energies, in eV", "methods_and_checks": ["DFT, in supercells of 120 to 224 sites, with the screened hybrid HSE06, r²SCAN with 1/ε∞ of exact exchange (DD-r²SCAN), the middle-range hybrid HISS and plain r²SCAN. Each has its own band edges and its own curves, along the line between the two charges' minima. A small v is a vacancy. These missed their lab check: 20 in HSE06, mostly in GaN, were too large by 0.17 eV on average (53% of their mean), as an offset and not a factor, though changes within a host were good to 28%."], "members": [{"member": "(+2/+1)", "note": "It lies on the quasi-cubic site of Si. Its own record has further notes.", "HSE06": 0.45, "DD-r²SCAN": 0.47, "HISS": 0.5, "r²SCAN": 0.42}, {"member": "(+1/0)", "note": "It lies on the quasi-cubic site of Si. Its own record has further notes. In HSE06 C_Si–C_i(+1) changes its electronic state on the way to the valence band, probably as its remaining electron hops to the carrier's atom.", "HSE06": 0.37, "DD-r²SCAN": 0.38, "HISS": 0.41, "r²SCAN": 0.35}, {"member": "(0/-1)", "note": "It lies on the quasi-cubic site of Si. Its own record has further notes.", "HSE06": 0.76, "HISS": 0.88, "r²SCAN": 0.71}]}, {"quantity": "the classical barrier to capturing an electron, in eV, where the level is in the gap and the curves give one under 2.5", "methods_and_checks": ["DFT, in supercells of 120 to 224 sites, with the screened hybrid HSE06, r²SCAN with 1/ε∞ of exact exchange (DD-r²SCAN), the middle-range hybrid HISS and plain r²SCAN. Each has its own band edges and its own curves, along the line between the two charges' minima. A small v is a vacancy. These missed their lab check: half of 16 in HSE06 were 0.12 to 2.3 eV where the measured activation energy is under 0.09, so a high one doesn't show that the real capture is slow."], "members": [{"member": "(+2/+1)", "note": "It lies on the quasi-cubic site of Si. Its own record has further notes. HSE06's and r²SCAN's rest on an extended curve."}, {"member": "(+1/0)", "note": "It lies on the quasi-cubic site of Si. Its own record has further notes."}, {"member": "(0/-1)", "note": "It lies on the quasi-cubic site of Si. Its own record has further notes.", "HSE06": 0.01, "DD-r²SCAN": 0.0, "HISS": 0.02, "r²SCAN": 0.05}]}, {"quantity": "the classical barrier to capturing a hole, in eV, where the level is in the gap and the curves give one under 2.5", "methods_and_checks": ["DFT, in supercells of 120 to 224 sites, with the screened hybrid HSE06, r²SCAN with 1/ε∞ of exact exchange (DD-r²SCAN), the middle-range hybrid HISS and plain r²SCAN. Each has its own band edges and its own curves, along the line between the two charges' minima. A small v is a vacancy. These missed their lab check: half of 16 in HSE06 were 0.12 to 2.3 eV where the measured activation energy is under 0.09, so a high one doesn't show that the real capture is slow."], "members": [{"member": "(+2/+1)", "note": "It lies on the quasi-cubic site of Si. Its own record has further notes.", "r²SCAN": 0.04}, {"member": "(+1/0)", "note": "It lies on the quasi-cubic site of Si. Its own record has further notes. HSE06's, DD-r²SCAN's, HISS's and r²SCAN's rest on an extended curve. In HSE06 C_Si–C_i(+1) changes its electronic state on the way to the valence band, probably as its remaining electron hops to the carrier's atom."}, {"member": "(0/-1)", "note": "It lies on the quasi-cubic site of Si. Its own record has further notes. HSE06's, DD-r²SCAN's, HISS's and r²SCAN's rest on an extended curve."}]}]}